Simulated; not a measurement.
{"formula": "Cs2NbBr5Cl", "space_group": "I4mm", "property": "relaxed structure and formation energy", "method": {"name": "r²SCAN+rVV10", "program": "dft"}, "notes": ["A learned potential took the relaxation's first steps, and DFT finished it. No distortion of lower symmetry was looked for, except any that an order of spins or orbitals brings, so the crystal may be unstable against one.", "The hull is built from a list of measured and predicted phases of these elements, in the same method. Most of those were relaxed by a learned potential and then loosely by DFT, which in a few left the potential's cell as it was.", "In our tests the cohesive energies of 22 transition metals missed by 0.4 eV per atom on average, and a compound carries its elements' errors in proportion.", "A label such as Br1 counts that element's sites, in the structure's order.", "The formation energy is relative to bcc Cs, bcc Nb, solid Br₂ and Cl₂ molecules.", "Our list of phases has no other structure of this formula, so none was compared.", "Its gap is called direct or indirect in the zone of the magnetic cell, which is twice as large as the crystal's primitive cell and folds its bands.", "Without a U, the gap in r²SCAN+rVV10 of a compound with moments on an open d shell can be several times too narrow.", "r²SCAN+rVV10 can choose the wrong magnetic order, or give one to a crystal that really has none."], "values": {"formation_energy_eV_per_atom": -1.67, "energy_above_hull_meV_per_atom": 0, "cohesive_energy_eV_per_atom": 3.56, "band_gap_eV": 0.42, "gap_is_direct": true, "least_direct_gap_eV": 0.42, "density_g_per_cm3": 4.37, "volume_Å3_per_atom": 33.51, "magnetic_order": "antiferromagnetic", "kind_of_order_is_decided_in_this_method": true, "net_moment_μB_per_formula_unit": 0.0, "dimensions_of_bonding": 3, "is_polar": true, "nearest_neighbours_Å": {"Nb–Cl": 2.38, "Nb–Br": 2.55, "Cs–Br": 3.73}, "neighbours": {"Cs": "10 Br (8 at 3.73 and 2 at 3.84 Å) and 2 Cl at 3.84 Å [CsBr₁₀Cl₂ cuboctahedron]", "Nb": "1 Cl at 2.38 Å and 5 Br (1 at 2.55 and 4 at 2.61 Å) [NbClBr₅ octahedron]", "Br1": "1 Nb at 2.55 Å and 4 Cs at 3.84 Å", "Br2": "1 Nb at 2.61 Å and 4 Cs at 3.73 Å", "Cl": "1 Nb at 2.38 Å and 4 Cs at 3.84 Å"}, "lowest_mixture_of_other_formulas": [{"formula": "Cs2NbBr6", "space_group": "Fm-3m", "share_of_atoms": 0.833, "formation_energy_eV_per_atom": -1.593, "structure_is_from": "Alexandria"}, {"formula": "Cs2NbCl6", "space_group": "I4/mmm", "share_of_atoms": 0.167, "formation_energy_eV_per_atom": -2.057, "structure_is_by_analogy": true}], "energy_above_that_mixture_meV_per_atom": 0}, "structure": {"cell": {"a": 7.674, "c": 10.243}, "sites": [["Cs", "4b", 0, 0.5, 0], ["Nb", "2a", 0, 0, 0.2481], ["Br", "2a", 0, 0, 0.4971], ["Br", "8c", 0.2402, 0.2402, 0.2501], ["Cl", "2a", 0, 0, 0.0158]], "relaxed_in": "r²SCAN+rVV10", "before_relaxation": {"source": "a calculated one from the Alexandria database", "space_group": "I4mm", "cell": {"a": 7.862, "c": 10.944}, "sites": [["Cs", "4b", 0, 0.5, 0], ["Nb", "2a", 0, 0, 0.249], ["Br", "2a", 0, 0, 0.4864], ["Br", "8c", 0.2349, 0.2349, 0.25], ["Cl", "2a", 0, 0, 0.0277]]}}, "notes_on_the_results": {"notes": ["The relaxed crystal is itself among the listed phases, one from Alexandria."], "on_the_method": {"known_error": "On compounds with a large volume per atom in our tests, it missed measured formation enthalpies by 0.06 eV per atom and volumes by 1.7% on average. Its competing phases and elements may have used any of our builds. Put on one zero, their energies agreed within 0.13 meV per atom in nine of ten, but about one magnetic run in fifty ended in another state."}}, "run_times": {"relaxation_and_ground_state": ["The learned potential PET-MAD, first guess at the structure, which DFT may not use (9 atoms): 17 s on 4 vCPUs (AMD EPYC).", "r²SCAN+rVV10 single point, 7 runs: from 8 s (9 atoms, 75 k-points, light settings) to 21 s (9 atoms, 128 k-points, spin-polarised) on 4 vCPUs (AMD EPYC), summing to 96 s.", "r²SCAN+rVV10 single point, 2 runs (18 atoms, spin-polarised): 8 s (32 k-points, light settings) and 19 s (64 k-points) on 16 vCPUs (AMD EPYC).", "r²SCAN+rVV10 relaxation (9 atoms, 75 k-points, spin-polarised, 6 steps): 14 s on 16 vCPUs (AMD EPYC).", "r²SCAN+rVV10 single point with band energies, 2 runs (18 atoms, 64 k-points, spin-polarised): 21 s (bands at 13 k-points) and 40 s (bands at 58 k-points) on 16 vCPUs (AMD EPYC).", "Together these used 35 vCPU-minutes."]}}